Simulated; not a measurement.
{"formula": "C8H20N6O4S2", "space_group": "P-1", "property": "spin–orbit splittings at the band edges", "method": {"name": "r²SCAN with spin–orbit coupling", "program": "dft", "known_error": "In our tests on 11 semiconductors with no atom heavier than tellurium, r²SCAN's split-off energies were typically 5% under the measured ones (in Carrier and Wei, arXiv:cond-mat/0403409), while its gaps are usually too narrow, and its spin splittings have had only one test against measurement (Sakano et al., arXiv:1205.3005)."}, "notes": ["The bands, and so the gap, were made self-consistent with spin–orbit coupling, with no atom moved.", "The crystal has an inversion, which with time reversal keeps every level twofold, so no band's spins are split.", "Coordinates of k are in the reciprocal axes of the conventional cell.", "The remaining notes are on the crystal's structure and ground state.", "In a crystal of molecules, the gap in r²SCAN+rVV10 was typically 35 to 45% narrower than by G₀W₀ in our tests."], "values": {"r²SCAN_gap_without_the_coupling_eV": 3.32, "r²SCAN_gap_with_the_coupling_eV": 3.32, "valence_top_at": "near k = (0.04, −0.46, 0.12)", "conduction_bottom_at": "zone-boundary point k = (0.5, 0.5, 0.5)", "valence_spin_splitting_meV": 0, "valence_spin_splitting_coefficient_α_eV_Å": 0, "conduction_spin_splitting_meV": 0, "conduction_spin_splitting_coefficient_α_eV_Å": 0}, "structure": {"cell": {"a": 6.21, "b": 6.51, "c": 9.199, "alpha": 80.92, "beta": 80.06, "gamma": 75.84}, "sites": [["C", "2i", 0.105, 0.4054, 0.4903], ["C", "2i", 0.2337, 0.0227, 0.1167], ["C", "2i", 0.3195, 0.8996, 0.7161], ["C", "2i", 0.379, 0.6918, 0.8149], ["H", "2i", 0.0546, 0.6381, 0.8596], ["H", "2i", 0.1583, 0.9983, 0.7571], ["H", "2i", 0.177, 0.7887, 0.5623], ["H", "2i", 0.22, 0.5033, 0.7227], ["H", "2i", 0.2491, 0.4194, 0.9014], ["H", "2i", 0.2633, 1.0084, 0.4956], ["H", "2i", 0.3823, 0.7258, 0.9266], ["H", "2i", 0.4477, 0.9892, 0.7128], ["H", "2i", 0.4556, 0.7701, 0.5143], ["H", "2i", 0.4557, 0.3994, 0.2254], ["O", "2i", 0.0926, 0.2614, 0.418], ["O", "2i", 0.2733, 0.41, 0.5475], ["N", "2i", 0.2113, 0.1921, 0.0458], ["N", "2i", 0.2158, 0.5548, 0.8248], ["N", "2i", 0.3074, 0.864, 0.5618], ["S", "2i", 0.2586, 0.7918, 0.2177]], "relaxed_in": "r²SCAN+rVV10", "starting_structure": "a measured one from the Crystallography Open Database"}, "ground_state": {"method": "r²SCAN+rVV10", "program": "dft", "energy_above_hull_meV_per_atom": 114, "magnetic_order": "none"}, "notes_on_the_results": {"notes": ["Without the coupling, neither edge is a threefold level that lies clear of the other bands, so no split-off energy is given.", "The remaining notes are on the crystal's structure and ground state.", "Its volume ends 6% smaller than in the measured structure from which it began. The calculation leaves out thermal and zero-point expansion."]}, "run_times": {"this_property": ["r²SCAN single point, 2 runs (40 atoms): 5 s (32 k-points) and 9 s (108 k-points) on 16 vCPUs (AMD EPYC).", "r²SCAN single point with band energies, 3 runs (40 atoms, 32 k-points): from 7 s (bands at 15 k-points) to 16 s (bands at 131 k-points) on 16 vCPUs (AMD EPYC), summing to 32 s.", "r²SCAN+SOC single point with band energies (40 atoms, 32 k-points, with a search for the band edges over many further k-points): 13 s on 16 vCPUs (AMD EPYC).", "Together these used 16 vCPU-minutes."]}}